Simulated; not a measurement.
{"series": "Ions by the loss of X from TiH3X, in the gas", "what_changes": "the ligand X", "about": "These values are gathered from the members' own records, and the series may have further members that aren't given here. A pair of members is compared in the methods that have both. The methods disagree on it if two put it in opposite orders, each by more than any stated margin, and it's otherwise too close to tell if one is within that margin. Signs are counted likewise. A percentage is null where the mean size is within the margin. Agreement between methods doesn't show that they're right.", "quantities": [{"quantity": "the threshold at 0 K of dissociative attachment, with the electron on what is lost, in eV", "methods_and_checks": ["A threshold is the least energy that an electron has to bring for the parts at rest, with no barrier or resonance calculated, and a negative one means that the step gives out energy. Single points in PySCF, in a triple-zeta basis with diffuse functions (quadruple zeta for CCSD(T)), on ωB97X-D3(BJ) structures, with a shared spin–orbit shift and, unless the value is vertical, zero-point energy. A member may never have been made. Each ion has the lowest form that any start reached. Other isomers weren't searched for, and may lie lower. Thresholds of attachment aren't checked against measurements."], "members": [{"member": "e⁻ + TiCpH3 → TiH3 + Cp⁻ (X = Cp)", "note": "ωB97M-V is 0.44 eV from CCSD(T) for this value, so the main value is unsure.", "ωB97M-V": 2.02, "PBE0-D3(BJ)": 2.14, "r²SCAN-D4": 2.29, "B2GP-PLYP-D3(BJ)": 2.32, "CCSD(T)": 2.46}, {"member": "e⁻ + Ti(MeCp)H3 → TiH3 + MeCp⁻ (X = MeCp, methylcyclopentadienyl)", "note": "ωB97M-V is 0.45 eV from CCSD(T) for this value, so the main value is unsure.", "ωB97M-V": 2.18, "PBE0-D3(BJ)": 2.31, "r²SCAN-D4": 2.45, "B2GP-PLYP-D3(BJ)": 2.52, "CCSD(T)": 2.63}, {"member": "e⁻ + Ti(C5Me5)H3 → TiH3 + C5Me5⁻ (X = C5Me5, pentamethylcyclopentadienyl)", "ωB97M-V": 2.53, "PBE0-D3(BJ)": 2.64, "r²SCAN-D4": 2.76, "B2GP-PLYP-D3(BJ)": 2.95}, {"member": "e⁻ + TiH4 → TiH3 + H⁻ (X = H)", "ωB97M-V": 1.49, "PBE0-D3(BJ)": 1.61, "r²SCAN-D4": 1.76, "B2GP-PLYP-D3(BJ)": 1.76, "CCSD(T)": 1.66}, {"member": "e⁻ + TiH3Cl → TiH3 + Cl⁻ (X = Cl)", "ωB97M-V": 0.75, "PBE0-D3(BJ)": 0.88, "r²SCAN-D4": 1.12, "B2GP-PLYP-D3(BJ)": 0.99, "CCSD(T)": 1.04}, {"member": "e⁻ + TiH3(SH) → TiH3 + SH⁻ (X = SH, sulfanyl)", "ωB97M-V": 0.83, "PBE0-D3(BJ)": 1.01, "r²SCAN-D4": 1.24, "B2GP-PLYP-D3(BJ)": 1.14, "CCSD(T)": 1.12}], "agreement": {"margin": 0.05, "all methods": {"on_each_member's_sign": {"agree": 6, "disagree": 0}, "on_each_pair's_order": {"agree": 15, "disagree": 0}}, "PBE0-D3(BJ) against ωB97M-V": {"on_each_member's_sign": {"agree": 6, "disagree": 0}, "on_each_pair's_order": {"agree": 15, "disagree": 0}, "mean_difference": 0.132, "mean_absolute_difference_as_percent_of_the_mean_size": 8.1, "mean_absolute_difference_in_changes_between_members_as_percent_of_their_mean_size": 2.9}, "r²SCAN-D4 against ωB97M-V": {"on_each_member's_sign": {"agree": 6, "disagree": 0}, "on_each_pair's_order": {"agree": 15, "disagree": 0}, "mean_difference": 0.303, "mean_absolute_difference_as_percent_of_the_mean_size": 18.6, "mean_absolute_difference_in_changes_between_members_as_percent_of_their_mean_size": 8.9}, "B2GP-PLYP-D3(BJ) against ωB97M-V": {"on_each_member's_sign": {"agree": 6, "disagree": 0}, "on_each_pair's_order": {"agree": 15, "disagree": 0}, "mean_difference": 0.313, "mean_absolute_difference_as_percent_of_the_mean_size": 19.2, "mean_absolute_difference_in_changes_between_members_as_percent_of_their_mean_size": 8.3}, "CCSD(T) against ωB97M-V": {"on_each_member's_sign": {"agree": 5, "disagree": 0}, "on_each_pair's_order": {"agree": 10, "disagree": 0}, "mean_difference": 0.328, "mean_absolute_difference_as_percent_of_the_mean_size": 22.6, "mean_absolute_difference_in_changes_between_members_as_percent_of_their_mean_size": 17.5}}}, {"quantity": "the threshold at 0 K of dissociative ionisation, in eV", "methods_and_checks": ["A threshold is the least energy that an electron has to bring for the parts at rest, with no barrier or resonance calculated, and a negative one means that the step gives out energy. Single points in PySCF, in a triple-zeta basis with diffuse functions (quadruple zeta for CCSD(T)), on ωB97X-D3(BJ) structures, with a shared spin–orbit shift and, unless the value is vertical, zero-point energy. A member may never have been made. Each ion has the lowest form that any start reached. Other isomers weren't searched for, and may lie lower. The check that follows covers only the members that are marked as within it. On 16 measured thresholds of dissociative ionisation (of halomethanes, three hydrides and three carbonyls), ωB97M-V is off by a mean of 0.25 eV (2.1%), which passes the limit of 3% that was set beforehand, as do its trends."], "members": [{"member": "e⁻ + TiCpH3 → TiH3⁺ (rearranged) + Cp + 2 e⁻ (X = Cp)", "note": "TiH3⁺ has 1 new H–H contact at a bonding distance (0.77 Å). So this value isn't comparable with an intact ion's. ωB97M-V is 0.64 eV from CCSD(T) for this value, so the main value is unsure. CCSD(T) is unsure, since its triples move it by 0.76 eV for this value.", "ωB97M-V": 10.87, "PBE0-D3(BJ)": 10.91, "r²SCAN-D4": 11.18, "B2GP-PLYP-D3(BJ)": 11.17, "CCSD(T)": 11.51}, {"member": "e⁻ + Ti(MeCp)H3 → TiH3⁺ (rearranged) + MeCp + 2 e⁻ (X = MeCp, methylcyclopentadienyl)", "note": "TiH3⁺ has 1 new H–H contact at a bonding distance (0.77 Å). So this value isn't comparable with an intact ion's. ωB97M-V is 0.67 eV from CCSD(T) for this value, so the main value is unsure. CCSD(T) is unsure, since its triples move it by 0.77 eV for this value.", "ωB97M-V": 10.85, "PBE0-D3(BJ)": 10.9, "r²SCAN-D4": 11.15, "B2GP-PLYP-D3(BJ)": 11.18, "CCSD(T)": 11.53}, {"member": "e⁻ + Ti(C5Me5)H3 → TiH3⁺ (rearranged) + C5Me5 + 2 e⁻ (X = C5Me5, pentamethylcyclopentadienyl)", "note": "TiH3⁺ has 1 new H–H contact at a bonding distance (0.77 Å). So this value isn't comparable with an intact ion's.", "ωB97M-V": 10.86, "PBE0-D3(BJ)": 10.87, "r²SCAN-D4": 11.12, "B2GP-PLYP-D3(BJ)": 11.27}, {"member": "e⁻ + TiH4 → TiH3⁺ (rearranged) + H + 2 e⁻ (X = H)", "note": "TiH3⁺ has 1 new H–H contact at a bonding distance (0.77 Å). So this value isn't comparable with an intact ion's.", "ωB97M-V": 9.32, "PBE0-D3(BJ)": 9.24, "r²SCAN-D4": 9.64, "B2GP-PLYP-D3(BJ)": 9.27, "CCSD(T)": 9.62}, {"member": "e⁻ + TiH3Cl → TiH3⁺ (rearranged) + Cl + 2 e⁻ (X = Cl)", "note": "TiH3⁺ has 1 new H–H contact at a bonding distance (0.77 Å). So this value isn't comparable with an intact ion's. ωB97M-V is 0.40 eV from CCSD(T) for this value, so the main value is unsure. CCSD(T) is unsure, since its triples move it by 0.62 eV for this value.", "ωB97M-V": 11.4, "PBE0-D3(BJ)": 11.44, "r²SCAN-D4": 11.89, "B2GP-PLYP-D3(BJ)": 11.5, "CCSD(T)": 11.8}, {"member": "e⁻ + TiH3(SH) → TiH3⁺ (rearranged) + SH + 2 e⁻ (X = SH, sulfanyl)", "note": "TiH3⁺ has 1 new H–H contact at a bonding distance (0.77 Å). So this value isn't comparable with an intact ion's. ωB97M-V is 0.44 eV from CCSD(T) for this value, so the main value is unsure. CCSD(T) is unsure, since its triples move it by 0.68 eV for this value.", "ωB97M-V": 10.17, "PBE0-D3(BJ)": 10.24, "r²SCAN-D4": 10.65, "B2GP-PLYP-D3(BJ)": 10.33, "CCSD(T)": 10.6}], "agreement": {"margin": 0.05, "all methods": {"on_each_member's_sign": {"agree": 6, "disagree": 0}, "on_each_pair's_order": {"agree": 12, "disagree": 1, "too_close_to_tell": 2}}, "PBE0-D3(BJ) against ωB97M-V": {"on_each_member's_sign": {"agree": 6, "disagree": 0}, "on_each_pair's_order": {"agree": 12, "disagree": 0, "too_close_to_tell": 3}, "mean_difference": 0.0217, "mean_absolute_difference_as_percent_of_the_mean_size": 0.5, "mean_absolute_difference_in_changes_between_members_as_percent_of_their_mean_size": 7.0}, "r²SCAN-D4 against ωB97M-V": {"on_each_member's_sign": {"agree": 6, "disagree": 0}, "on_each_pair's_order": {"agree": 12, "disagree": 0, "too_close_to_tell": 3}, "mean_difference": 0.36, "mean_absolute_difference_as_percent_of_the_mean_size": 3.4, "mean_absolute_difference_in_changes_between_members_as_percent_of_their_mean_size": 13.6}, "B2GP-PLYP-D3(BJ) against ωB97M-V": {"on_each_member's_sign": {"agree": 6, "disagree": 0}, "on_each_pair's_order": {"agree": 12, "disagree": 0, "too_close_to_tell": 3}, "mean_difference": 0.208, "mean_absolute_difference_as_percent_of_the_mean_size": 2.1, "mean_absolute_difference_in_changes_between_members_as_percent_of_their_mean_size": 25.0}, "CCSD(T) against ωB97M-V": {"on_each_member's_sign": {"agree": 5, "disagree": 0}, "on_each_pair's_order": {"agree": 9, "disagree": 0, "too_close_to_tell": 1}, "mean_difference": 0.49, "mean_absolute_difference_as_percent_of_the_mean_size": 4.7, "mean_absolute_difference_in_changes_between_members_as_percent_of_their_mean_size": 20.6}}}, {"quantity": "the threshold at 0 K of dissociative attachment, with the electron on what remains, in eV", "methods_and_checks": ["A threshold is the least energy that an electron has to bring for the parts at rest, with no barrier or resonance calculated, and a negative one means that the step gives out energy. Single points in PySCF, in a triple-zeta basis with diffuse functions (quadruple zeta for CCSD(T)), on ωB97X-D3(BJ) structures, with a shared spin–orbit shift and, unless the value is vertical, zero-point energy. A member may never have been made. Each ion has the lowest form that any start reached. Other isomers weren't searched for, and may lie lower. Thresholds of attachment aren't checked against measurements."], "members": [{"member": "e⁻ + TiCpH3 → TiH3⁻ + Cp (X = Cp)", "note": "ωB97M-V is 0.57 eV from CCSD(T) for this value, so the main value is unsure. CCSD(T) is unsure, since its triples move it by 0.65 eV for this value.", "ωB97M-V": 2.59, "PBE0-D3(BJ)": 2.69, "r²SCAN-D4": 2.84, "B2GP-PLYP-D3(BJ)": 3.07, "CCSD(T)": 3.16}, {"member": "e⁻ + Ti(MeCp)H3 → TiH3⁻ + MeCp (X = MeCp, methylcyclopentadienyl)", "note": "ωB97M-V is 0.60 eV from CCSD(T) for this value, so the main value is unsure. CCSD(T) is unsure, since its triples move it by 0.66 eV for this value.", "ωB97M-V": 2.58, "PBE0-D3(BJ)": 2.67, "r²SCAN-D4": 2.81, "B2GP-PLYP-D3(BJ)": 3.08, "CCSD(T)": 3.18}, {"member": "e⁻ + Ti(C5Me5)H3 → TiH3⁻ + C5Me5 (X = C5Me5, pentamethylcyclopentadienyl)", "ωB97M-V": 2.59, "PBE0-D3(BJ)": 2.65, "r²SCAN-D4": 2.78, "B2GP-PLYP-D3(BJ)": 3.18}, {"member": "e⁻ + TiH4 → TiH3⁻ + H (X = H)", "ωB97M-V": 1.05, "PBE0-D3(BJ)": 1.01, "r²SCAN-D4": 1.29, "B2GP-PLYP-D3(BJ)": 1.18, "CCSD(T)": 1.27}, {"member": "e⁻ + TiH3Cl → TiH3⁻ + Cl (X = Cl)", "ωB97M-V": 3.12, "PBE0-D3(BJ)": 3.21, "r²SCAN-D4": 3.55, "B2GP-PLYP-D3(BJ)": 3.41, "CCSD(T)": 3.45}, {"member": "e⁻ + TiH3(SH) → TiH3⁻ + SH (X = SH, sulfanyl)", "note": "ωB97M-V is 0.36 eV from CCSD(T) for this value, so the main value is unsure.", "ωB97M-V": 1.89, "PBE0-D3(BJ)": 2.02, "r²SCAN-D4": 2.31, "B2GP-PLYP-D3(BJ)": 2.23, "CCSD(T)": 2.26}], "agreement": {"margin": 0.05, "all methods": {"on_each_member's_sign": {"agree": 6, "disagree": 0}, "on_each_pair's_order": {"agree": 12, "disagree": 1, "too_close_to_tell": 2}}, "PBE0-D3(BJ) against ωB97M-V": {"on_each_member's_sign": {"agree": 6, "disagree": 0}, "on_each_pair's_order": {"agree": 12, "disagree": 0, "too_close_to_tell": 3}, "mean_difference": 0.0717, "mean_absolute_difference_as_percent_of_the_mean_size": 3.7, "mean_absolute_difference_in_changes_between_members_as_percent_of_their_mean_size": 7.8}, "r²SCAN-D4 against ωB97M-V": {"on_each_member's_sign": {"agree": 6, "disagree": 0}, "on_each_pair's_order": {"agree": 12, "disagree": 0, "too_close_to_tell": 3}, "mean_difference": 0.293, "mean_absolute_difference_as_percent_of_the_mean_size": 12.7, "mean_absolute_difference_in_changes_between_members_as_percent_of_their_mean_size": 14.3}, "B2GP-PLYP-D3(BJ) against ωB97M-V": {"on_each_member's_sign": {"agree": 6, "disagree": 0}, "on_each_pair's_order": {"agree": 12, "disagree": 0, "too_close_to_tell": 3}, "mean_difference": 0.388, "mean_absolute_difference_as_percent_of_the_mean_size": 16.9, "mean_absolute_difference_in_changes_between_members_as_percent_of_their_mean_size": 24.6}, "CCSD(T) against ωB97M-V": {"on_each_member's_sign": {"agree": 5, "disagree": 0}, "on_each_pair's_order": {"agree": 9, "disagree": 0, "too_close_to_tell": 1}, "mean_difference": 0.418, "mean_absolute_difference_as_percent_of_the_mean_size": 18.6, "mean_absolute_difference_in_changes_between_members_as_percent_of_their_mean_size": 20.7}}}]}